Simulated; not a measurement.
{"formula": "K2YbMgP2", "space_group": "P-4m2", "property": "refractive index and optical absorption", "method": {"name": "r²SCAN+rVV10 by independent particles, moved to HSE06's gap, without excitons, local fields, phonons or spin–orbit coupling", "program": "dft", "known_error": "We have no test on compounds of ytterbium, and in our tests on 54 other crystals with direct gaps over 1.2 eV, it missed the refractive index measured below the gap by 3% on average."}, "notes": ["The onsets share the error of HSE06's gap. In our tests on two compounds of divalent ytterbium, HSE06's gap without spin–orbit coupling was 0.3 and 0.85 eV narrower than the measured one.", "HSE06 puts ytterbium's filled 4f levels too high, so a gap that starts from them is too narrow, and far too narrow with the coupling.", "The remaining notes are on the crystal's structure and ground state.", "r²SCAN binds trivalent Yb too weakly, by about 0.6 eV for each Yb atom beyond its usual error, and divalent YbCl₂ by 0.4, in our tests against measurement.", "r²SCAN puts ytterbium's filled 4f states too high, so the real gap may be much wider than r²SCAN's.", "The ground state's two gaps alone don't show whether spin–orbit coupling has inverted the bands.", "With spin–orbit coupling a gap in r²SCAN+rVV10 is usually too narrow, unless the bands are inverted, so it needn't be nearer the real one than the gap without."], "caution": "Some of these results are doubtful; see the notes after them.", "values": {"refractive_index_at_long_wavelengths": 2.49, "electronic_permittivity": 6.22, "refractive_index_at_589_nm": 2.78, "refractive_index_at_589_nm_by_polarisation": {"across c": 2.83, "along c": 2.67}, "birefringence_at_long_wavelengths": 0.144, "birefringence_at_589_nm": 0.165, "abbe_number": null, "onset_of_direct_absorption_at_1_per_μm_eV": 1.63, "onset_above_band_gap_eV": 0.11, "onset_of_direct_absorption_at_10_per_μm_eV": 1.94, "direct_absorption_at_589_nm_per_μm": 13, "efficiency_of_an_ideal_solar_cell_0.5_μm_thick_by_direct_absorption_percent": 28.0}, "structure": {"cell": {"a": 4.645, "c": 7.548}, "sites": [["K", "2g", 0, 0.5, 0.3693], ["Yb", "1a", 0, 0, 0], ["Mg", "1b", 0.5, 0.5, 0], ["P", "2g", 0, 0.5, 0.8103]], "relaxed_in": "r²SCAN+rVV10", "starting_structure": "a calculated one from the Open Quantum Materials Database"}, "ground_state": {"method": "r²SCAN+rVV10", "program": "dft", "energy_above_hull_meV_per_atom": 26, "magnetic_order": "none"}, "notes_on_the_results": {"notes": ["The shift to HSE06's gap, of 1.11 eV, is probably set by d or f levels. It would then be false for the other transitions, and this spectrum far from the real one.", "Every transition is moved up by 1.11 eV, which makes the least direct gap 1.57 eV, as in HSE06. The band gap in HSE06 is 1.52 eV, and without phonons nothing is absorbed between the two.", "The transition across r²SCAN+rVV10's least direct gap, at Γ, is weak: its Kane energy 2|p|²/m is 0.03 eV, as a mean over polarisations (0.04 across c and 0.00 along c). That is summed over the 5 transitions within about 0.03 eV of the lowest. The first transition at that point whose mean Kane energy is 1 eV or more lies 2.33 eV higher.", "The polarisations' onsets lie close together: their spread, from where one reaches 1 per μm to where all do, is 0.04 eV.", "Up to 9 eV, the mean ε₂, smoothed by 0.1 eV, has peaks of 4.0 at 2.4 eV and 12 at 5.4 eV.", "Light of 589 nm lies above the direct gap, so the index there is the real part of a complex one, which we haven't tested and which can change fast with the wavelength. The mean index doesn't rise from 656 nm to 486, where it is 2.89 and 2.26, so it has no Abbe number.", "Sunlight (AM1.5G) offers 28.2 mA/cm² above the band gap of 1.52 eV, of which a film 500 nm thick on a mirror, with no reflection at its front, absorbs 24.9. With only the radiative loss of a perfect absorber with that gap, a film's efficiency would be 28.0%. That is as uncertain as the absorption near the edge.", "The shift exceeds the gap that it corrects, so the strength of the absorption near the edge is uncertain. r²SCAN+rVV10 misplaces the f levels of Yb, so the transitions from or to them are unreliable.", "Spin–orbit coupling, which is left out, narrows the least direct gap by 0.50 eV, and may move the onsets by as much. A solar cell's efficiency could be far from this one."]}, "run_times": {"this_property": ["HSE06 single point with band energies (6 atoms, 108 k-points, bands at 5 k-points): 43 s on 16 vCPUs (Intel Xeon).", "r²SCAN+rVV10 single point with independent-particle optics (6 atoms, 192 k-points, 48-point k-mesh for the optics, 66 bands, k·p interpolation between the k-points): 21 s on 4 vCPUs (AMD EPYC).", "r²SCAN+rVV10 single point with independent-particle optics (6 atoms, 192 k-points, 1 k-point for the optics, 14 empty bands): 18 s on 4 vCPUs (AMD EPYC).", "Together these used 14 vCPU-minutes."]}}